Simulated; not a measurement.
{"formula": "Sr2V2O7", "space_group": "C2/m", "property": "point defect", "of": {"defect": "Ni on V's site"}, "method": {"name": "r²SCAN supercell at one k-point, searched from several starting structures in PBEsol, corrected for its size, and set against HSE06's band edges", "program": "VASP 6.6.1, with our DFT code for the band edges and the permittivity, and pydefect 0.10.1 for the correction", "known_error": "Twenty-nine levels of Ti to Cu, nearly all in tetrahedral semiconductors, were 0.2 eV from measured ones on average, but both in gaps of over 3.5 eV were 0.8 too high; formation energies were 0.5 eV off for Schottky and Frenkel pairs, nearly all in halides, and a like calculation of neutral oxygen vacancies was 0.8 eV off."}, "notes": ["Charges from +3 to −3 were calculated, in a supercell of 55 atoms whose images lie 9.7 Å apart. There, at one mean-value k-point, away from Γ, VASP relaxed 36 defect structures with PBEsol, and then, with r²SCAN, the best at each charge that the defect held. A relaxation stops, often at its first step in the second functional, once it is predicted to gain under 4 meV more in the first or 8 meV in the second, and that gain is counted. One that runs out of steps may have up to 50 meV left. The size correction (after Kumagai and Oba) uses a static permittivity of 7.9 to 9.2 by axis.", "The remaining notes are on the crystal's structure and ground state.", "In our tests on thirteen oxides of pentavalent V, the gap in r²SCAN was from 13% narrower than the measured one to 30% wider, and more often wider."], "caution": "Some of these results are doubtful; see the notes after them.", "values": {"host_band_gap_eV": 4.89, "stable_charges": [2, 1, 0, -1, -2, -3], "transition_levels": [{"charges": "+2/+1", "above_valence_band_eV": 0.89, "below_conduction_band_eV": 4.01}, {"charges": "+1/0", "above_valence_band_eV": 0.98, "below_conduction_band_eV": 3.92}, {"charges": "0/-1", "above_valence_band_eV": 2.23, "below_conduction_band_eV": 2.67}, {"charges": "-1/-2", "above_valence_band_eV": 3.17, "below_conduction_band_eV": 1.73}, {"charges": "-2/-3", "above_valence_band_eV": 4.38, "below_conduction_band_eV": 0.51}], "formation_energy_with_fermi_level_at_valence_band_top_eV": {"+2": 2.79, "+1": 3.67, "0": 4.65, "-1": 6.88, "-2": 10.05, "-3": 14.43}, "formation_energy_with_fermi_level_in_mid_gap_eV": 4.43, "growth_for_these_energies": {"favours_the_defect": "most", "chemical_potentials_from_elements_at_0_K_eV": {"Ni": -1.53, "V": -6.24}, "in_equilibrium_with": ["O₂ gas at 1000 K and 1 bar", "solid Sr₃V₂O₈ from the Materials Project", "solid SrNi₂V₂O₈ from the Materials Project"]}, "unpaired_electrons": {"+2": 3, "+1": 2, "0": 5, "-1": null, "-2": 3, "-3": 2}, "capture_of_a_carrier": {"charge_before": 0, "captures": "electron", "zero_phonon_line_eV": 2.67, "relaxation_energy_eV": 0.69, "mean_phonon_energy_meV": 72, "huang_rhys_factor": 9.6, "classical_barrier_to_nonradiative_capture_eV": 1.42, "emission_peak_if_radiative_eV": 1.98, "emission_width_at_300_K_eV": 0.56}}, "structure": {"cell": {"a": 7.604, "b": 9.711, "c": 4.994, "beta": 101.29}, "sites": [["Sr", "4g", 0, 0.3012, 0], ["V", "4i", 0.2186, 0, 0.4168], ["O", "2c", 0, 0, 0.5], ["O", "4i", 0.3717, 0, 0.7096], ["O", "8j", 0.2408, 0.143, 0.2331]], "relaxed_in": "r²SCAN", "starting_structure": "a calculated one from the Alexandria database"}, "ground_state": {"method": "r²SCAN", "program": "our DFT code", "energy_above_hull_meV_per_atom": 26, "magnetic_order": "none"}, "notes_on_the_results": {"notes": ["Aligned by the mean electrostatic potential, HSE06's valence-band top lies 0.70 eV below r²SCAN's, and its conduction-band bottom 0.53 eV above r²SCAN's, whose gap is 3.66 eV with the supercell's settings. Unless it is said below, a deep level stays put while those edges move, so its depth changes by that edge's shift.", "At a charge of −3, with two unpaired electrons and 80% of the atoms' spin on one Ni, it has 3 O at 1.81 to 1.89 Å, where V had 4 O at 1.68 to 1.79 Å (of which 1 O is now 2.43 Å away), and lies 0.3 Å off the site, and one V atom has moved 0.9 Å towards the defect's site. At a charge of −2, with three unpaired electrons and 63% of the atoms' spin on one Ni, it has 3 O at 1.71 to 1.87 Å, where V had 4 O at 1.68 to 1.79 Å (of which 1 O is now 2.56 Å away), and lies 0.5 Å off the site, and one V atom has moved 0.9 Å towards the defect's site. At a charge of −1, with four unpaired electrons and 55% of the atoms' spin on one Ni, it has 4 O at 1.74 to 1.88 Å, where V had 4 O at 1.68 to 1.79 Å. At a charge of 0, with five unpaired electrons and 46% of the atoms' spin on one Ni, it has 4 O at 1.73 to 1.83 Å, where V had 4 O at 1.68 to 1.79 Å. At a charge of +1, with two unpaired electrons and 80% of the atoms' spin on one Ni and two O, it has 3 O at 1.67 to 1.92 Å, where V had 4 O at 1.68 to 1.79 Å (of which 1 O is now 2.21 Å away), and lies 0.5 Å off the site, and one O atom has moved 1.6 Å off its site, and two O have formed a bond of 1.36 Å.", "At a charge of 0 the defect can capture an electron from the conduction-band bottom, which frees 2.67 eV. The atoms then move, by 2.1 amu^½ Å in mass-weighted distance, and give 0.69 eV to phonons, so the emission peaks at 1.98 eV. Of that relaxation, 0.35 eV is the correction for the cell's size, mostly for the ions' polarisation beyond it. The motion and its forces are only those within the cell. By the forces that set off that motion, the phonons' mean energy is 72 meV, and so the Huang–Rhys factor is 9.6. That makes the band 0.52 eV wide at half its height in the cold, and 0.56 eV at 300 K. The two states' parabolas cross 1.4 eV up, which is the classical barrier to capture without light. Any error in HSE06's gap passes into these energies. Stiff modes rule the phonons' mean energy, so the Huang–Rhys factor is a lower bound. This isn't the light of a transition within Ni's own d or f shells, which wasn't calculated. The electron is taken from its band's edge, though by this method it first traps itself in this crystal, by 0.61 eV, which would lower the zero-phonon line by as much. In our tests in GaN, this method's emission peaks were 0.15 to 0.9 eV too low.", "Where Ni has a partly filled d or f shell, its levels are less sure, since r²SCAN misplaces such a shell. The spin isn't settled, since with two unpaired electrons the charge of −1 lies only about 0.09 eV higher than with four.", "With the Fermi level at the valence-band top, the formation energy is 5.08 eV at a charge of +3. By these runs that charge is never stable, and in a larger cell the defect may not keep it.", "O₂ is taken as no richer than at 1000 K and 1 bar, and all else is at 0 K. With the Fermi level less than 0.08 eV below the conduction-band bottom its energy is below zero, so it would form until it had pushed the Fermi level back.", "The size correction reaches 1.8 eV, so the energy at a charge of −3 is less sure. The level (−2/−3) lies inside r²SCAN's own conduction band, and would leave the gap if it moved with that edge to HSE06's. By this method, the last electron at a charge of −3 is bound hardly more deeply, if at all, than one that traps itself in the perfect crystal, which gains 0.61 eV with its self-interaction avoided. So it may belong or pass to the host, and that charge may not be stable. The charge +1 is stable by only 0.05 eV, which is within this method's error, so it may not be stable at all. Its structure at a charge of +2 isn't described here, and may differ by bonds that are broken or made. Only the nearest neighbours are listed, so longer bonds may be left out. In such a compound of V, HSE06's gap may be too wide as well as too narrow, and the levels' depths err with it. The edges' error also passes into the formation energies of charged states, and of those with a shallow or localised carrier.", "The remaining notes are on the crystal's structure and ground state.", "The crystal lies 26 meV per atom above another structure of this formula, in space group P4_1."]}, "run_times": {"this_property": ["Our DFT code, r²SCAN single point (11 atoms, 48 k-points): 9 s on 4 vCPUs (AMD EPYC).", "Our DFT code, HSE06 single point with band energies (11 atoms, 36 k-points, bands at 4 k-points): 41 s on 16 vCPUs (AMD EPYC).", "Our DFT code, r²SCAN single point with band energies (11 atoms, 135 k-points, bands at 4 k-points): 10 s on 4 vCPUs (AMD EPYC).", "Our DFT code, r²SCAN DFPT Γ-point phonons, permittivity and Born charges with their ground state (11 atoms, 48 k-points, further k-points of its own for the field's response): 23 s on 16 vCPUs (AMD EPYC).", "pydefect, finite-size charge corrections, 42 runs: 2 to 3 s each on 4 vCPUs, summing to 85 s.", "Its runs, timed or not, include those on the perfect crystal, and any on an element, but not those behind its hull of competing phases."]}}